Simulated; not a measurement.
{"formula": "Ba2LuNpO6", "space_group": "Fm-3m", "property": "effective masses", "method": {"name": "r²SCAN without spin–orbit coupling or phonons, as the bare bands' conductivity masses, averaged over each edge's carriers at 300 K", "program": "The DFT code and BoltzTraP2 26.3.1"}, "notes": ["The distance to the next band is the least at one k-point, among the states within 0.1 eV of the edge.", "The masses are averaged over magnetic domains.", "r²SCAN puts lutetium's filled 4f level too high, so it may form the valence top here or mix into it, where a real crystal's doesn't.", "The moments are held in their order, which a real crystal may have lost at 300 K. Another order, even of nearly the same energy, can halve or double a heavy mass.", "In reality an actinide's 5f bands are much changed by spin–orbit coupling and by correlation, which are left out, so the figures for any edge that is made of them are only a rough guide.", "The remaining notes are on the crystal's structure and ground state.", "A partly filled 5f shell has several states in r²SCAN, and a calculation can end in one that is up to 0.1 eV per atom above the lowest, with another gap and another ranking of the magnetic orders.", "The ground state's moments on neptunium are the spins alone, without the orbital moments that spin–orbit coupling brings. The real moments on neptunium, and their order, may be quite different, or they may vanish.", "r²SCAN puts the filled 5f levels of neptunium too high and the empty ones too low, so the real gap may be much wider than r²SCAN's, as it was by 1.5 to 2 eV in our tests of three dioxides.", "With spin–orbit coupling a gap in r²SCAN is usually too narrow, so it needn't be nearer the real one than the gap without.", "r²SCAN can choose the wrong magnetic order, or give one to a crystal that really has none."], "caution": "Some of these results are doubtful; see the notes after them.", "values": {"electron_mass_mₑ": 26, "electron_density_of_states_mass_mₑ": 27, "effective_density_of_conduction_states_at_300_K_per_cm3": 3.5e+21, "distance_to_the_next_conduction_band_of_its_spin_eV": 0.0, "hole_mass_mₑ": 5.0, "hole_density_of_states_mass_mₑ": 5.0, "effective_density_of_valence_states_at_300_K_per_cm3": 2.8e+20, "distance_to_the_next_valence_band_of_its_spin_eV": 0.66}, "structure": {"cell": {"a": 8.643}, "sites": [["Ba", "8c", 0.25, 0.25, 0.25], ["Lu", "4a", 0, 0, 0], ["Np", "4b", 0.5, 0.5, 0.5], ["O", "24e", 0.2531, 0, 0]], "relaxed_in": "r²SCAN", "starting_structure": "a guess, made by putting other elements into another crystal's structure, and relaxing or resizing it with learned potentials"}, "ground_state": {"method": "r²SCAN", "program": "dft", "energy_above_hull_meV_per_atom": 0, "magnetic_order": "antiferromagnetic"}, "notes_on_the_results": {"notes": ["Two bands of one spin meet at the conduction bottom, to within 5 meV.", "The gap of these bands, 1.05 eV, is well under HSE06's, 3.03, so their edges may be other states than the real ones, or have other shapes.", "The magnetic cell is twice as large as the crystal's primitive cell. That folds the bands, so the next band can be the same one, brought from another wavevector.", "The remaining notes are on the crystal's structure and ground state.", "In its magnetic order, a distortion strains the crystal by up to 0.4% and shifts atoms by up to 0.02 Å, which is averaged out in the structure that is given."], "on_the_method": {"known_error": "We have no test on magnets or on bands as narrow as its electrons' and holes', whose masses depend strongly on the functional, and whose real carriers often hop as small polarons."}}, "run_times": {"this_property": ["r²SCAN single point with band energies, 4 runs (20 atoms, 108 k-points, spin-polarised): from 28 s (bands at 82 k-points) to 3.0 min (bands at 320 k-points) on 16 vCPUs, summing to 6.7 min.", "BoltzTraP2, band interpolation and Boltzmann transport (20 atoms, 12 bands, 86 irreducible k-points): 5 s on 4 vCPUs (AMD EPYC).", "Together these used 1.8 vCPU-hours."]}}